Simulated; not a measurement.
{"formula": "Sr4Au2Zn", "space_group": "R-3m", "property": "electric field gradients and quadrupole couplings", "method": {"name": "r²SCAN", "program": "dft", "known_error": "These runs use's own PAW data, which differ from the ground state's."}, "notes": ["The gradients are for atoms at rest. Vzz is the tensor's principal value of largest size. A coupling is the size of eQVzz/h, for the isotope's tabulated quadrupole moment Q (Stone, IAEA, INDC(NDS)-0833, 2021). A site's number counts its element's sites in the structure's order.", "Spin–orbit coupling is left out, which can move the gradients at and beside Au. In our tests it moved some heavy elements' by next to nothing, and Bi's in Bi₂Se₃ by over half."], "caution": "Some of these results are doubtful; see the notes after them.", "values": {"sites": {"Sr1": {"Vzz_1e21_V_per_m2": -1.19, "asymmetry": 0.0, "isotope": "87Sr", "quadrupole_coupling_size_MHz": 8.78, "highest_NQR_line_MHz": 1.46}, "Sr2": {"Vzz_1e21_V_per_m2": 5.42, "asymmetry": 0.0, "isotope": "87Sr", "quadrupole_coupling_size_MHz": 40.0, "highest_NQR_line_MHz": 6.67}, "Au": {"Vzz_1e21_V_per_m2": -11.5, "asymmetry": 0.0, "Vzz_axis": "along c (towards a neighbouring Zn)", "isotope": "197Au", "quadrupole_coupling_size_MHz": 152, "highest_NQR_line_MHz": 76.0}, "Zn": {"Vzz_1e21_V_per_m2": -5.13, "asymmetry": 0.0, "isotope": "67Zn", "quadrupole_coupling_size_MHz": 15.1, "highest_NQR_line_MHz": 4.54}}}, "structure": {"cell": {"a": 5.367, "c": 28.332}, "sites": [["Sr", "6c", 0, 0, 0.2055], ["Sr", "6c", 0, 0, 0.3797], ["Au", "6c", 0, 0, 0.09], ["Zn", "3a", 0, 0, 0]], "relaxed_in": "r²SCAN", "starting_structure": "a calculated one from the Alexandria database"}, "ground_state": {"method": "r²SCAN", "program": "dft", "energy_above_hull_meV_per_atom": 54, "magnetic_order": "none"}, "notes_on_the_results": {"notes": ["By Löwdin's projections in the DFT code, Au's d orbitals hold 9.68 electrons, and dxy + dx²−y² − (dxz + dyz)/2 − dz² is +0.01, with z along the axis of Vzz. These counts move charge from anions to cations, so they compare only between sites with like neighbours, and to about 0.03 electron. A positive imbalance makes Vzz more positive, but uneven p orbitals, which aren't counted, often outweigh it.", "The gradient at Au is less sure than the known error says. Those of linear gold(I) were 11 to 38% too small, and those of square-planar gold(III) up to 1.9 mm/s off, most of all where the measured one is near zero.", "At Sr1, Sr2 and Zn, a coarser mesh of k-points may change the gradient by up to a quarter, or by 0.04 × 10²¹ V/m² where it is small."]}, "run_times": {"this_property": ["r²SCAN single point with electric field gradients (7 atoms, 2,025 k-points): 2.1 min on 4 vCPUs (Intel Xeon).", "r²SCAN single point with electric field gradients on a coarser k-mesh as a check (7 atoms, 864 k-points): 19 s on 4 vCPUs (Intel Xeon).", "r²SCAN single point (7 atoms, 400 k-points): 20 s on 4 vCPUs (AMD EPYC).", "Together these used 11 vCPU-minutes."]}}